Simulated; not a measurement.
{"property": "migration barrier of a dopant or an impurity", "host": "InGaZnO4", "host_structure": "ordered crystalline", "guest": "Ca", "defect": "interstitial Ca", "charge": 2, "unpaired_electrons": 0, "choice_of_charge": "Only this charge was tried. It needn't be the stable one at a given Fermi level.", "definition": "The highest point of the lowest path that was found on which the guest can travel without end in at least one direction, counted from the defect's lowest form (a form is a relaxed local minimum), at a fixed charge and spin. As for diffusion in equilibrium, the path needn't pass through that form, though a guest that starts there has to get out of it first. The guest may take a host atom's site while that atom stays beside it (within 3.3 Å for the lowest form, unless the path has a lower one, and about 4.6 Å on the way, or 0.3 Å more in the larger cell). It leaves out the energy to form the defect, and any trapping at others.", "method": "Plane-wave PAW DFT in our DFT code, on the host's r²SCAN lattice, with the supercell fixed and all atoms free. Forms were relaxed from many starts and joined by climbing-image elastic bands, in r²SCAN at 420 eV, in 84 sites with one mean-value k-point. The search then went on from its low forms and hops in 252 sites with one mean-value k-point. In all it took 181 relaxations and 128 bands in r²SCAN. r²SCAN's barrier is from single points on the deciding structures, at 520 eV with 2×2×2 k-points. HSE06's adds to each of those the change from r²SCAN to HSE06 in the 84-site cell, where both relaxed the forms and the bands. HSE06 had no search of its own. The barrier has no spin polarisation. Single points at 420 eV, with the searches' k-points, then tested the lowest form and the highest saddle against r²SCAN's triplet and, if that lay under 2.5 eV above, against a start with opposite spins. Warnings about magnetism can come from those. A charged cell has a uniform background, and no correction, which would nearly cancel in a barrier. There is no zero-point, thermal, spin–orbit or added dispersion term.", "known_errors": "Against measured barriers of interstitials, r²SCAN missed 13 in covalent semiconductors, mostly silicon, by 0.11 eV on average (at worst 0.75 too low); 5 of H, Li and He in TiO₂, SnO₂ and In₂O₃ by 0.42 eV on average (at worst 1.15 too low); and 10 loosely measured ones, most in nitrides, by 0.43 eV on average (at worst 1.15 too low). HSE06 did about as well. None was of a halogen or in HfO₂, ZrO₂ or Al₂O₃, and a measured barrier can include trapping or be along a harder direction. The search can miss a lower form or path. A second one, with other random starts and twice the effort, moved 3 of 97 barriers by over 0.1 eV. VASP, on the same structures, came within 0.02 eV of 18 r²SCAN barriers of closed-shell defects in hosts with a gap, on average, and 0.11 at worst.", "migration_barrier_eV": {"r2SCAN": 1.5, "HSE06": 1.44}, "r2SCAN_barrier_is_for_travel": "along [0 1 0]", "directions": {"about": "These are r²SCAN's as relaxed, and those by extent count from form A. Directions and planes are in the conventional cell, and stand for their equivalents, which together may span more dimensions than one path does. All but the lowest had a lighter search, and so are upper bounds.", "r2SCAN_barriers_by_extent_of_travel_eV": {"along [0 1 0]": 1.5, "within the (1 0 -1) plane": 1.79, "in all three dimensions": 2.01}, "if_it_never_rests_on_a_host_site": {"r2SCAN_barrier_eV": 0.65, "from_a_form_whose_r2SCAN_energy_is_eV": 0.84, "which_is": "Ca between the sites. Nearest to the guest are 6 O at 2.10 to 2.50 Å and 1 Zn at 2.61 Å."}}, "path": {"about": "Structures and energies here are r²SCAN's as relaxed, before the final single points, and energies count from form A. A letter stands for all of a form's copies by symmetry, and a hop may be taken either way. Up to five of the lowest forms are listed, with those on the path. Other atoms than those named may lie well off their sites.", "forms": {"A": {"r2SCAN_energy_eV": 0.0, "is": "Ca on a site of Zn, with a displaced Zn atom 2.8 Å from it. Nearest to the guest are 5 O at 2.14 to 2.31 Å."}, "B": {"r2SCAN_energy_eV": 0.56, "is": "Ca 0.3 Å from a site of Ga, with a displaced Ga atom 2.9 Å from it. Nearest to the guest are 5 O at 2.14 to 2.33 Å."}, "C": {"r2SCAN_energy_eV": 0.62, "is": "Ca on a site of Zn, with a displaced Zn atom 2.7 Å from it. Nearest to the guest are 5 O at 2.11 to 2.29 Å."}, "D": {"r2SCAN_energy_eV": 0.78, "is": "Ca 0.4 Å from a site of Zn, with a displaced Zn atom 2.6 Å from it. Nearest to the guest are 5 O at 2.09 to 2.28 Å."}, "E": {"r2SCAN_energy_eV": 0.78, "is": "Ca on a site of Ga, with a displaced Ga atom 2.9 Å from it. Nearest to the guest are 5 O at 2.14 to 2.36 Å."}, "F": {"r2SCAN_energy_eV": 0.84, "is": "Ca between the sites. Nearest to the guest are 6 O at 2.10 to 2.50 Å and 1 Zn at 2.61 Å."}}, "hops": [{"hop": 1, "between": ["F", "F"], "largest_moves": "Ca by 3.3 Å", "r2SCAN_energies_along_it_eV": [0.84, 1.02, 1.41, 1.39, 1.5, 1.46, 1.41, 1.26, 0.98, 0.84], "is_the_highest": true}], "a_sequence_of_hops_that_repeats": [1], "at_the_highest_saddle": "Nearest to the guest are 4 O at 2.11 to 2.16 Å and 1 In at 2.63 Å.", "r2SCAN_top_of_the_lowest_path_found_that_passes_through_A_as_relaxed_eV": 1.56}, "r2SCAN_as_relaxed_by_sites_in_the_supercell_eV": {"84": 1.56, "252": 1.5, "84, for the larger cell's form and saddle": 1.56}, "structures": {"about": "The cells are the host's r²SCAN ones. The atoms are those within 4.5 Å of the guest, in Å from it, as r²SCAN relaxed them. The saddle needn't lie beside the lowest form.", "space_group": "P2/m (10)", "conventional_cell_ang": [[5.758, 0.0, 0.0], [0.0, 3.296, 0.0], [-2.003, 0.0, 8.598]], "supercell_ang": [[7.76, 9.887, -8.598], [7.76, -9.887, -8.598], [-9.513, 9.887, -8.598]], "lowest_form": ["Ca 0.00 0.00 0.00", "O -1.18 1.74 0.40", "O 2.13 -0.08 0.27", "O -1.20 -1.87 0.29", "O -0.14 -0.33 -2.24", "O -0.18 -0.10 2.30", "Zn -1.17 -2.00 -1.63", "Ga -1.10 1.61 2.52", "Zn 1.88 -0.08 2.57", "Zn -0.05 3.28 -0.03", "Ga -1.09 -1.74 2.60", "Ga 2.92 1.60 0.05", "Ga -2.99 1.61 0.06", "Ga 2.93 -1.75 0.05", "Zn 0.04 -3.54 0.16", "Ga -3.11 -1.74 0.23", "In -1.03 1.57 -3.07", "In 1.94 -0.11 -3.05", "O -0.02 3.14 -2.01", "O 2.82 1.54 -1.90", "O 1.93 3.20 0.24", "O -2.92 1.54 -1.89", "O 2.85 -1.74 -1.89", "O -3.89 -0.05 0.30", "O 1.98 -3.38 0.26", "O -3.05 -1.73 -1.81", "O 0.03 -3.44 -1.94", "O 2.88 1.59 2.21", "O -0.13 3.22 2.34", "O -2.95 1.57 2.25", "O 2.88 -1.75 2.22", "O -2.93 -1.73 2.24", "O -0.15 -3.37 2.30", "In -0.86 -1.58 -4.06"], "highest_saddle": ["Ca 0.00 0.00 0.00", "O -0.02 0.00 2.11", "O -2.15 0.00 0.01", "O 1.22 -1.77 -0.19", "O 1.22 1.77 -0.19", "In 0.28 0.00 -2.62", "Ga -2.00 0.00 1.99", "Zn 1.17 -1.78 1.85", "Zn 1.17 1.78 1.85", "O -0.85 -1.66 -2.31", "O -0.85 1.66 -2.31", "O 2.29 0.00 -2.53", "In -2.79 -1.65 -1.26", "In -2.79 1.65 -1.26", "In 0.17 -3.31 -1.25", "In 0.17 3.31 -1.25", "O -1.77 -3.24 -0.15", "O -1.77 3.24 -0.15", "In 3.07 -1.68 -1.24", "In 3.07 1.68 -1.24", "O -2.77 -1.71 2.08", "O -2.77 1.71 2.08", "O 0.05 -3.34 2.10", "O 0.05 3.34 2.10", "O 3.98 0.00 -0.14", "O 3.12 -1.66 2.00", "O 3.12 1.66 2.00", "Ga -1.80 -3.31 1.80", "Ga -1.80 3.31 1.80", "Ga 0.06 0.00 4.24", "O -1.81 0.00 3.97", "Ga 4.02 0.00 1.80", "O -3.68 0.00 -2.42", "O 0.99 -1.65 4.00", "O 0.99 1.65 4.00"]}, "warnings_in_any_run_including_those_set_aside": {"cutoff_below_recommended": "The cutoff of 420 eV is below the recommended 500 eV.", "neb_end_point": "The last end point is at least 0.481 eV higher than another geometry on the same side of the energy maximum, so the barrier from this end point is underestimated.", "lost_moment": "An atom or the cell lost its initial magnetic moment."}, "run_times": ["a first look at one charge, with several r²SCAN relaxations side by side, in our DFT code (85 atoms): 122 s on 16 vCPUs (AMD EPYC).", "a stretch of the search, which is many r²SCAN relaxations and elastic bands, in our DFT code, 6 runs (85 to 253 atoms): 3,390 to 6,322 s each on 16 vCPUs (AMD EPYC).", "r²SCAN single point, in our DFT code, 2 runs (85 atoms): 20 to 27 s each on 16 vCPUs (AMD EPYC).", "r²SCAN single point, at the higher cutoff and on the finer mesh, in our DFT code, 4 runs (253 atoms): 311 to 447 s each on 16 vCPUs (AMD EPYC).", "relaxations in r²SCAN and then in HSE06, in our DFT code (85 atoms): 79 s on 16 vCPUs (AMD EPYC).", "elastic bands in r²SCAN and then in HSE06, with their ends' relaxations, in our DFT code, 3 runs (85 atoms): 418 to 569 s each on 16 vCPUs (AMD EPYC).", "HSE06 single point, in our DFT code (85 atoms): 58 s on 16 vCPUs (AMD EPYC).", "r²SCAN single points that test a closed shell against spin-polarised states, in our DFT code, 3 runs (85 to 253 atoms): 51 to 749 s each on 16 vCPUs (AMD EPYC)."]}